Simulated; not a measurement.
{"formula": "Ag2BeSnSe4", "space_group": "I-42m", "property": "surface energy and band edges", "of": {"face": "(0 0 1)", "termination": "half a plane of Ag, with 2 Se at 1.75 Å beneath it as cut"}, "method": {"name": "r²SCAN+rVV10 on a slab, with HSE06 for the band edges that are marked so", "program": "dft", "known_error": "In our tests on ten faces, ionisation energies were on average 0.4 eV off in HSE06 and 0.8 in r²SCAN, and up to 1.1 and 1.7 too low (MgO), and seven faces' affinities 0.3 and 0.4 eV off on average, and up to 0.9 and 1.2; the surface energy is untested."}, "notes": ["The cut leaves half of one plane on each side, and a face that ends in a whole plane can have very different values.", "The cut breaks 13.1 Ag–Se (2.63 Å) bonds per nm², for the two new faces together.", "The slab is bare and stoichiometric. A learned potential (PET-OMat) chose its cut and starting positions, from which r²SCAN+rVV10 relaxed it, with its middle held. A reconstruction may have been missed.", "The remaining notes are on the crystal's structure and ground state.", "The ground state's two gaps alone don't show whether spin–orbit coupling has inverted the bands.", "r²SCAN+rVV10 puts Cu's and Ag's filled d levels too high, so such a compound's gap is typically 0.6 to 1.1 eV too narrow, and can close."], "caution": "Some of these results are doubtful; see the notes after them.", "values": {"surface_energy_J_per_m2": 0.52, "ionisation_energy_eV": 4.77, "electron_affinity_eV": 4.61, "ionisation_energy_hse06_eV": 5.04, "electron_affinity_hse06_eV": 4.31, "gap_at_face_eV": 0.16, "tensile_surface_stress_averaged_over_directions_N_per_m": -0.7, "outer_atoms_move_out_from_slab_middle_A": {"Ag": -1.12}}, "structure": {"cell": {"a": 5.52, "c": 12.643}, "sites": [["Ag", "4d", 0, 0.5, 0.25], ["Be", "2a", 0, 0, 0], ["Sn", "2b", 0, 0, 0.5], ["Se", "8i", 0.2254, 0.2254, 0.1116]], "relaxed_in": "r²SCAN+rVV10", "starting_structure": "a calculated one, made by putting other elements into a structure from the Materials Project or the Crystallography Open Database and relaxing it with the learned potential PET-OMat", "slab": {"atoms": 32, "thickness_A": 25.3, "surface_cell": {"a": 5.52, "b": 5.52, "gamma": 90.0}}}, "ground_state": {"method": "r²SCAN+rVV10", "program": "dft", "energy_above_hull_meV_per_atom": 54, "magnetic_order": "none"}, "notes_on_the_results": {"notes": ["Relaxing moves Ag atoms by up to 1.1 Å, so the values are of a face that has rearranged, and may no longer end as it was cut.", "The values leave out spin–orbit coupling, which takes the crystal's gap from 0.16 to 0.10 eV, and can move both band edges. If it inverts the bands, the real face may have states that cross the gap."]}, "run_times": {"this_property": ["The learned potential PET-OMat, first guess at the structure, which DFT may not use (8 atoms): 13 s on 4 vCPUs (AMD EPYC).", "The learned potential PET-OMat, screening and relaxations of candidate slabs, 3 runs (at most 128 atoms): from 63 s (1 face) to 6.8 min (13 faces) on 16 vCPUs, summing to 8.9 min.", "r²SCAN+rVV10 relaxation in a fixed cell, 4 runs (cell with vacuum): from 29 s (24 atoms, 9 k-points, 6 steps) to 75 s (40 atoms, 9 k-points, 10 steps) on 16 vCPUs (AMD EPYC), summing to 3.5 min.", "r²SCAN+rVV10 single point, 6 runs (cell with vacuum): from 22 s (24 atoms, 16 k-points) to 1.7 min (40 atoms, 64 k-points) on 16 vCPUs (AMD EPYC), summing to 4.8 min.", "r²SCAN+rVV10 single point, 2 runs: 17 s (8 atoms, 144 k-points) and 24 s (24 atoms, 9 k-points, cell with vacuum) on 4 vCPUs (AMD EPYC).", "r²SCAN+rVV10 single point, 4 runs: from 9 s (8 atoms, 6×6×6 k-mesh) to 61 s (8 atoms, 1,088 k-points) on 4 vCPUs, summing to 2.4 min.", "r²SCAN+rVV10 relaxation in a fixed cell (24 atoms, 16 k-points, cell with vacuum, 6 steps): 52 s on 4 vCPUs (AMD EPYC 9R45).", "r²SCAN+rVV10 single point with band energies, 2 runs (cell with vacuum): 56 s (32 atoms, 36 k-points, bands at 28 k-points) and 93 s (40 atoms, 16 k-points, bands at 20 k-points) on 16 vCPUs (AMD EPYC).", "r²SCAN+rVV10 single point with band energies, 2 runs (8 atoms, bands at 1 k-point): 9 s (75 k-points) and 11 s (147 k-points) on 4 vCPUs (AMD EPYC).", "HSE06 single point with band energies, 2 runs (8 atoms, 75 k-points): 22 s (bands at 3 k-points) and 29 s (bands at 1 k-point) on 16 vCPUs (AMD EPYC).", "HSE06 single point (8 atoms, 75 k-points): 82 s on 16 vCPUs (Intel Xeon).", "HSE06 single point (24 atoms, 9 k-points, cell with vacuum): 47 s on 16 vCPUs (AMD EPYC).", "Together these used 6.3 vCPU-hours.", "These runs were for 4 cuts of its faces together."]}}